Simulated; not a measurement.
{"formula": "Y6GaS4", "space_group": "Cmcm", "property": "optical response and colour of a metal", "method": {"name": "r²SCAN", "program": "dft", "known_error": "In our tests on 21 metals, its reflectance near 633 nm missed the measured one by 4 percentage points in the median, but by 19 to 28 in copper, TiN and AuAl₂, and in an earlier test by 38 in VN."}, "notes": ["The spectrum is that of independent particles, without local fields or spin–orbit coupling. The free electrons' damping isn't calculated, but taken as 0.1 eV. The transitions between bands are smeared by 0.1 eV, and their lifetimes, which would smooth peaks and dips, are left out.", "A reflectance is a flat surface's at normal incidence, and the colour is that of its mirror reflection in daylight. They and ε are means over polarisations. The film is free-standing and has that mean ε, and the sunlight is AM1.5G. The sphere is far smaller than the wavelength, and a value for a range is a mean over photon energy.", "The lowest plasmon is taken as the first energy at which ε₁ rises through zero with an ε₂ under 2, or under 5 if that zero is sharp. The strongest peak of energy loss can lie far higher. Over 8 eV ε₁ often grazes zero, so the plasmon can be many eV wide, and another zero could have counted. Its energy hasn't been tested against measurement."], "structure": {"cell": {"a": 3.906, "b": 12.965, "c": 19.953}, "sites": [["Y", "4a", 0, 0, 0], ["Y", "4c", 0, 0.1642, 0.25], ["Y", "8f", 0, 0.2725, 0.5854], ["Y", "8f", 0, 0.454, 0.1632], ["Ga", "4c", 0, 0.8348, 0.25], ["S", "8f", 0, 0.0906, 0.1229], ["S", "8f", 0, 0.3619, 0.0399]], "relaxed_in": "r²SCAN", "starting_structure": "a calculated one from the Alexandria database"}, "values": {"unscreened_plasma_energy_of_free_electrons_eV": 2.42, "least_unscreened_plasma_energy_over_polarisations_eV": 1.88, "polarisation_of_plasmon_and_onset": "along a", "lowest_plasmon_eV": 14.9, "interband_onset_eV": null, "reflectance_percent": {"450 nm": 37, "550 nm": 51, "633 nm": 56, "650 nm": 56}, "permittivity_at_633_nm": {"ε1": -5.3, "ε2": 12}, "interband_ε2": {"0.5 eV": 68, "0.75 eV": 37, "1 eV": 27, "1.25 eV": 22, "1.5 eV": 16, "2 eV": 11, "3 eV": 5.2, "5 eV": 4.2}, "plasmonic_quality_−ε1/ε2_at_633_nm": 0.45, "colour_CIELAB": {"L*": 77, "a*": -1, "b*": 15, "C*": 15}, "sunlight_absorbed_by_an_opaque_piece_percent": 45, "daylight_through_a_10_nm_film_percent": 44, "width_of_hyperbolic_range_eV": 0.0, "absorption_of_a_small_sphere_in_water_um2_per_um3": {"400 to 700 nm": 33, "700 to 1350 nm": 7.9}, "mean_interband_ε2_from_800_to_2500_nm": 30}, "ground_state": {"method": "r²SCAN", "program": "dft", "energy_above_hull_meV_per_atom": 0, "magnetic_order": "none"}, "notes_on_the_results": {"notes": ["The free electrons' plasma energy is 2.42 eV (2.7 along a, 2.6 along b and 1.9 along c). The plasmon is given for light polarised along a, where the crystal conducts best. That polarisation's ε₁ first rises through zero at 3.13 eV, but with an ε₂ of 4.1 that is too damped to count as a plasmon. With such a loss a zero counts only if its width is under a fifth of its energy, and this one's width is more than that energy. The lowest zero that is sharp, or has little loss, is the plasmon at 14.90 eV.", "For light polarised along a, the ε₂ of the transitions between bands is already over 1 at 0.3 eV, the lowest energy that is looked at, so no onset is given. A clear window, in which it stays under 1 just above the plasmon, is looked for only where the plasmon lies under 5 eV.", "At 633 nm, by axis, ε is −5.6 + 10i along a, −2.2 + 10i along b and −8.2 + 15i along c. Depending on the polarisation, it reflects 57% along a, 48% along b and 62% along c, a contrast of 14 points.", "Between 0.5 and 5 eV, a small sphere of it in water absorbs with its most prominent peak at 3.72 eV, where its cross-section for each volume is 45 μm² per μm³ and ε is 0.37 + 4.8i for the polarisation that absorbs most. The sphere's plasmon needs ε₁ near −3.5 and a small ε₂.", "From 2.58 eV to 3.12 eV, ε₁ is negative for one polarisation and positive for another, and that is the widest of several such stretches. But to count as hyperbolic it has to be larger in size than ε₂ in both, and no such range is 0.05 eV wide. Within that stretch it comes nearest at 3.00 eV, where ε is −0.43 + 4.2i along a, 0.27 + 6.3i along b and 0.49 + 5.2i along c."]}, "run_times": {"this_property": ["r²SCAN single point with independent-particle optics (22 atoms, 160 k-points, 306 bands, k·p interpolation between the k-points): 2.3 min on 16 vCPUs (AMD EPYC)."]}}